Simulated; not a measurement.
{"formula": "Ba3V4O13", "space_group": "C2/c", "property": "relaxed structure and ground state", "method": {"name": "r²SCAN0", "program": "dft", "in_general": "The crystal is relaxed with density functional theory in a plane-wave PAW code, using r²SCAN0, a hybrid of r²SCAN with a quarter of exact exchange, with spin. DFT starts from a learned potential's guess (PET-MAD or PET-OMat) where that lies near the starting structure, and from the starting structure too where the guess goes far. A few collinear magnetic orders are tried wherever a moment survives, and the relaxation keeps the starting symmetry unless such an order lowers it. All this is at 0 K, for perfectly ordered crystals, without zero-point energy, spin–orbit coupling, a Hubbard U or long-range dispersion forces. Here r²SCAN relaxes each crystal first and searches its magnetic orders. r²SCAN0 then relaxes it again on a coarser k-mesh, and its energy is corrected to the usual mesh by the change that r²SCAN shows between the two. In HSE06, where we tested it, that leaves an error of about 2 meV per atom in an insulator, and up to 20 in a metal. Where both functionals give a crystal no moments and a gap of over 0.15 eV, and r²SCAN shows that the coarser mesh displaces its structure, that is corrected in the same way."}, "structure": {"cell": {"a": 15.878, "b": 8.859, "c": 10.205, "beta": 111.55}, "sites": [["Ba", "4e", 0, 0.1017, 0.25], ["Ba", "8f", 0.2024, 0.1721, 0.6899], ["V", "8f", 0.0901, 0.1927, -0.0026], ["V", "8f", 0.1108, 0.4772, 0.3636], ["O", "4e", 0, 0.4231, 0.25], ["O", "8f", 0.0193, 0.159, 0.5449], ["O", "8f", 0.1102, 0.3918, -0.0098], ["O", "8f", 0.1286, 0.0962, 0.8909], ["O", "8f", 0.1437, 0.1393, 0.164], ["O", "8f", 0.1616, 0.3212, 0.4354], ["O", "8f", 0.1661, 0.4533, 0.7717]], "relaxed_in": "r²SCAN0", "starting_structure": "a measured one from the Crystallography Open Database", "before_relaxation": {"space_group": "C2/c", "cell": {"a": 16.1, "b": 8.947, "c": 10.173, "beta": 114.39}, "sites": [["Ba", "4e", 0, 0.1186, 0.25], ["Ba", "8f", 0.2056, 0.1639, 0.6982], ["V", "8f", 0.092, 0.1864, 0.0027], ["V", "8f", 0.1147, 0.4885, 0.3688], ["O", "4e", 0, 0.437, 0.25], ["O", "8f", 0.0202, 0.1669, 0.5463], ["O", "8f", 0.1273, 0.3801, 0.0062], ["O", "8f", 0.1277, 0.0811, 0.9004], ["O", "8f", 0.1455, 0.1336, 0.1771], ["O", "8f", 0.1645, 0.3283, 0.4408], ["O", "8f", 0.1674, 0.4442, 0.7731]]}}, "values": {"volume_Å3_per_atom": 16.69, "density_g_per_cm3": 4.1, "formation_energy_eV_per_atom": -2.967, "band_gap_eV": 5.79, "least_direct_gap_eV": 5.84, "magnetic_order": "none"}, "measured": ["Measured at an unlisted temperature: a = 16.100 Å, b = 8.947 Å, c = 10.173 Å and β = 114.39° (Gatehouse et al., Journal of Solid State Chemistry 71, 390, 1987; COD 1529972). The relaxed volume is the same. In the measured cell, the relaxed fractional coordinates put every atom within 0.28 Å of its measured place."], "notes_on_the_results": {"notes": ["Relaxed Ba₃V₄O₁₃: space group C2/c, 40 atoms in the primitive cell, 16.69 Å³ per atom, 4.10 g/cm³", "Neighbours: Ba1 has 11 O at 2.67 to 3.22 Å. Ba2 has 8 O at 2.74 to 2.89 Å [1 more O at 3.56 Å]. V1 and V2 have 4 O at 1.62 to 1.80 Å [VO₄ tetrahedron, angles 106 to 113°]. O1 has 2 V at 1.78 Å (149° apart) and 1 Ba at 2.85 Å. O2, O5 and O6 have 1 V at 1.63 to 1.67 Å and 3 Ba at 2.74 to 3.22 Å. O3 has 2 V at 1.74 and 1.80 Å (137° apart). O4 and O7 have 1 V at 1.62 to 1.66 Å and 2 Ba at 2.67 to 2.79 Å. The shortest V–V distance is 3.29 Å and Ba–V 3.47 Å.", "DFT ends in this structure both from the starting structure and from a learned potential's guess. Those two relaxations were in r²SCAN, from whose result r²SCAN0 went on.", "Formation energy: −2.967 eV per atom, from bcc Ba (space group Im-3m), bcc V (space group Im-3m, ferromagnetic in the lowest state that our search found in r²SCAN0, unlike the real metal) and O₂ molecules.", "Magnetism: no moments.", "r²SCAN had relaxed the crystal to 16.88 Å³ per atom.", "Band gap (r²SCAN0): 5.79 eV, indirect, from the zone-boundary point k = (0, 0, 0.5) to the zone-boundary point k = (1, 0, 0). The least direct gap is 5.84 eV, at the zone-boundary point k = (0.5, 0.5, −0.5). On this structure r²SCAN's gap is 3.55 eV, and its least direct gap is 3.60 eV. Here k is in the reciprocal axes of the conventional cell."]}, "run_times": {"this_calculation": ["The learned potential PET-OMat, first guess at the structure, which DFT may not use (40 atoms): 14 s on 4 vCPUs (AMD EPYC).", "r²SCAN single point, 4 runs (40 atoms): from 10 s (6 k-points) to 38 s (60 k-points) on 4 vCPUs, summing to 2.0 min.", "r²SCAN single point (40 atoms, 60 k-points): 25 s on 16 vCPUs (AMD EPYC).", "r²SCAN relaxation (40 atoms, 18 k-points, 9 steps): 4 s on one H100 GPU.", "r²SCAN relaxation (40 atoms, 12 k-points, 7 steps): 30 s on 4 vCPUs (AMD EPYC 9R45).", "r²SCAN0 relaxation (40 atoms, 6 k-points, 8 steps): 1.9 min on 16 vCPUs (Intel Xeon).", "r²SCAN single point with band energies, 3 runs (40 atoms, 18 k-points): from 12 s (bands at 11 k-points) to 32 s (bands at 46 k-points) on 16 vCPUs, summing to 58 s.", "r²SCAN0 single point with band energies (40 atoms, 12 k-points, bands at 3 k-points): 35 s on 32 vCPUs (AMD EPYC).", "Together these used 81 vCPU-minutes and 4 s of an H100."]}}